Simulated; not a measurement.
{"material": "Pnnm PtGe₂(110) on R-3m PtCoO₂(01-12)", "family": "joints between two conductors", "design": {"substrate": "PtCoO2", "film": "PtGe2", "fit": 1}, "method": "One abrupt interface between two stoichiometric slabs in vacuum, at 0 K, with the film strained to the substrate. Indices are on the axes of each space group's standard setting. Each crystal was relaxed beforehand in r²SCAN+rVV10 in VASP. The learned potential PET-MAD ranked its faces and endings, and with D3 chose the arrangement, and but for magnetic metals and some other magnets set the film's thinning and inner displacements and each slab's far face, which DFT holds as they are. r²SCAN+rVV10 in our DFT code (PAW, 480 eV, dipole correction) relaxed up to 6 Å on each side of the interface, and the same atoms of each slab alone, for up to three pairs of endings. The values are those of the pair with the highest work of separation less the cost of its two cuts, which is the potential's less what the bare slabs gain in DFT.", "check_against_measurements": {"summary": "The works were compared with published values for 30 pairs. The 6 pairs of solid elements, whose values rest on estimated surface energies, were 0.27 J/m² off (root mean square), but the 24 of a metal on a carbide, nitride or boride, mostly measured as liquid drops and then raised by 28% (the median by which the solid metals' calculated surface energies exceed their liquids' measured surface tensions), were 1.3 J/m² too high on average, and their differences hardly beat predicting none (1.15 against 1.26 J/m²). The work functions of 41 faces, nearly all of elements, were 0.31 eV off, and 0.11 eV too low on average. Works between other compounds, and the distance, are unchecked. About a fifth of the library was added after this comparison: most of its magnets, ordered alloys and semimetals, every crystal of over 24 atoms, and those with Pr, Nd or a noble gas.", "properties": {"work of separation": {"bar": "missed, with an error in a change of 1.18 J/m², against a bar of 0.45 and 1.44 for predicting no change", "least_change_taken_as_resolved": "1.45 J/m²"}, "contact potential": {"bar": "missed, with an error in a change of 0.41 eV, against a bar of 0.30 and 0.82 for predicting no change", "least_change_taken_as_resolved": "0.45 eV"}}}, "warnings": ["Nothing tests how far the two crystals would react in time, or whether this interface could be grown. Other faces, endings or oxygen contents can give very different values."], "caution": "Some of these results are doubtful; see the notes after them.", "substrate": {"formula": "PtCoO2", "space_group": "R-3m", "lattice_lengths_A": [2.815, 2.815, 17.819], "face": "(01-12)", "cells_in_the_ending": 1, "outer_planes_before_relaxing": "O, PtCo at 0.5 Å, O at 1.1 Å, O at 2.4 Å", "on_the_relaxed_bare_face": "each element's outermost atom lies at a depth of 0.0 Å for O, 0.5 Å for Co and 0.6 Å for Pt", "bare_work_function_eV": 5.08}, "film": {"formula": "PtGe2", "space_group": "Pnnm", "lattice_lengths_A": [5.759, 6.216, 2.939], "face": "(110)", "cells_in_the_ending": 1, "outer_planes_before_relaxing": "Ge, Ge at 1.1 Å, Pt₂ at 1.9 Å, Ge at 2.8 Å", "on_the_relaxed_bare_face": "each element's outermost atom lies at a depth of 0.0 Å for Ge and 1.3 Å for Pt", "note": "The lattice lengths are the unstrained crystal's, and the bare levels the strained film's.", "bare_work_function_eV": 4.58}, "fit": "2 cells of PtGe₂(110) on 3 of PtCoO₂(01-12), with [001] along [01-1-1], in 52.0 Å² and 96 atoms; the film is strained by +4.8% and −0.3% in the plane and −1.5% along its normal", "values": {"work_of_separation_J_per_m2": 1.6, "shortest_distance_across_A": 1.96, "contact_potential_eV": -0.5}, "standard_errors": {}, "definitions": {"work_of_separation_J_per_m2": "The energy to part the interface into two relaxed slabs, with the film still strained.", "shortest_distance_across_A": "The shortest distance between an atom of the substrate and one of the film.", "contact_potential_eV": "The film's work function less the substrate's, on the bare faces that join."}, "search": ["the learned potential PET-MAD, with D3's dispersion, relaxed 32 placings, and has a work of separation of 1.68 J/m² for this one", "PtCoO₂ ends, before relaxing and in one cell of its face, in O, PtCo at 0.5 Å, O at 1.1 Å, O at 2.4 Å", "PtGe₂ ends, before relaxing and in one cell of its face, in Ge, Ge at 1.1 Å, Pt₂ at 1.9 Å, Ge at 2.8 Å"], "other_endings": [], "bonding": "shortest distance across 1.96 Å (Ge–O, the film's atom first); contacts within 1.17 times their covalent radii and 0.7 Å of both atoms' shortest: Ge–O 1.9 per nm² at 1.96 Å, Ge–Co 1.9 per nm² at 2.27 Å, Ge–Pt 5.8 per nm² at 2.53–2.56 Å", "structure": {"cell_A": [[0.0, 6.158, 0.0], [-8.446, 0.0, 0.0], [0.0, 0.0, 35.84]], "symbols": "O Co Pt O O Co Pt O O Co Pt O O Co Pt O O Co Pt O O Co Pt O O Co Pt O O Co Pt O O Co Pt O O Co Pt O O Co Pt O O Co Pt O O Co Pt O O Co Pt O O Co Pt O Ge Ge Pt Pt Ge Ge Ge Ge Pt Pt Ge Ge Ge Ge Pt Pt Ge Ge Ge Ge Pt Pt Ge Ge Ge Ge Pt Pt Ge Ge Ge Ge Pt Pt Ge Ge", "substrate_atoms": 60, "positions_from_the_learned_potential_A": [[-4.22, 2.41, 6.57], [-5.63, 3.49, 7.08], [-4.22, 0.53, 7.13], [-4.22, 4.72, 7.54], [-5.63, 3.09, 8.89], [-4.22, 4.24, 9.39], [-5.63, 1.15, 9.43], [-5.63, 5.38, 9.93], [-4.22, 3.73, 11.22], [-5.63, 4.87, 11.74], [-4.22, 1.79, 11.74], [-4.22, 6.02, 12.25], [-5.64, 4.39, 13.55], [-4.23, 5.53, 14.07], [-5.65, 2.44, 14.03], [-5.64, 0.52, 14.54], [-4.23, 5.03, 15.89], [-5.65, 0.03, 16.4], [-4.19, 3.07, 16.3], [-4.21, 1.15, 16.82], [-1.41, 2.41, 6.57], [-2.81, 3.49, 7.08], [-1.41, 0.53, 7.13], [-1.41, 4.72, 7.54], [-2.81, 3.09, 8.89], [-1.41, 4.24, 9.39], [-2.82, 1.15, 9.43], [-2.81, 5.38, 9.93], [-1.41, 3.73, 11.22], [-2.82, 4.87, 11.74], [-1.41, 1.79, 11.74], [-1.4, 6.02, 12.27], [-2.8, 4.37, 13.56], [-1.4, 5.52, 14.1], [-2.79, 2.44, 14.05], [-2.8, 0.51, 14.58], [-1.41, 5.04, 15.95], [-2.84, 0.04, 16.4], [-1.43, 3.13, 16.49], [-1.46, 1.17, 17.07], [-7.04, 2.41, 6.57], [-8.44, 3.49, 7.08], [-7.04, 0.53, 7.13], [-7.04, 4.72, 7.54], [-8.45, 3.09, 8.89], [-7.04, 4.24, 9.39], [-0.0, 1.15, 9.43], [-8.45, 5.38, 9.93], [-7.04, 3.73, 11.22], [0.0, 4.87, 11.74], [-7.04, 1.79, 11.74], [-7.04, 6.02, 12.27], [-0.01, 4.37, 13.57], [-7.05, 5.52, 14.1], [-0.01, 2.44, 14.1], [-0.01, 0.51, 14.66], [-7.06, 5.02, 15.96], [-8.44, 0.03, 16.53], [-7.08, 3.05, 16.45], [-7.04, 1.13, 16.93], [-3.02, 2.72, 29.27], [-7.16, 1.19, 28.56], [-0.62, 2.73, 27.96], [-4.78, 1.18, 27.96], [-2.39, 1.19, 27.02], [-5.43, 2.72, 26.1], [-7.91, 2.72, 25.73], [-2.52, 1.18, 24.55], [-4.36, 2.72, 23.83], [-0.14, 1.18, 23.83], [-6.21, 1.17, 23.1], [-0.8, 2.73, 21.92], [-3.27, 2.74, 21.58], [-6.42, 1.18, 20.64], [-8.1, 2.76, 19.7], [-4.01, 1.19, 19.77], [-1.56, 1.15, 19.0], [-5.52, 2.85, 18.41], [-3.02, 5.8, 29.27], [-7.16, 4.27, 28.56], [-0.62, 5.81, 27.96], [-4.78, 4.26, 27.96], [-2.39, 4.27, 27.02], [-5.43, 5.8, 26.1], [-7.91, 5.8, 25.73], [-2.52, 4.26, 24.55], [-4.36, 5.8, 23.83], [-0.14, 4.26, 23.83], [-6.21, 4.27, 23.15], [-0.79, 5.79, 21.9], [-3.27, 5.81, 21.59], [-6.38, 4.25, 20.7], [-8.14, 5.74, 19.58], [-3.91, 4.28, 19.73], [-1.58, 4.14, 18.78], [-5.67, 5.75, 18.62]], "relaxed_positions_A": [[-4.22, 2.41, 6.57], [-5.63, 3.49, 7.08], [-4.22, 0.53, 7.13], [-4.22, 4.72, 7.54], [-5.63, 3.09, 8.89], [-4.22, 4.24, 9.39], [-5.63, 1.15, 9.43], [-5.63, 5.38, 9.93], [-4.22, 3.73, 11.22], [-5.63, 4.87, 11.74], [-4.22, 1.79, 11.74], [-4.22, 6.02, 12.25], [-5.64, 4.37, 13.55], [-4.23, 5.52, 14.08], [-5.64, 2.43, 14.03], [-5.64, 0.51, 14.55], [-4.22, 5.02, 15.89], [-5.65, 0.03, 16.43], [-4.19, 3.05, 16.3], [-4.21, 1.14, 16.85], [-1.41, 2.41, 6.57], [-2.81, 3.49, 7.08], [-1.41, 0.53, 7.13], [-1.41, 4.72, 7.54], [-2.81, 3.09, 8.89], [-1.41, 4.24, 9.39], [-2.82, 1.15, 9.43], [-2.81, 5.38, 9.93], [-1.41, 3.73, 11.22], [-2.82, 4.87, 11.74], [-1.41, 1.79, 11.74], [-1.41, 6.02, 12.27], [-2.81, 4.37, 13.55], [-1.4, 5.52, 14.11], [-2.79, 2.43, 14.05], [-2.8, 0.51, 14.6], [-1.41, 5.04, 15.93], [-2.84, 0.03, 16.42], [-1.43, 3.12, 16.46], [-1.45, 1.17, 17.06], [-7.04, 2.41, 6.57], [-8.44, 3.49, 7.08], [-7.04, 0.53, 7.13], [-7.04, 4.72, 7.54], [-8.45, 3.09, 8.89], [-7.04, 4.24, 9.39], [-0.0, 1.15, 9.43], [-8.45, 5.38, 9.93], [-7.04, 3.73, 11.22], [0.0, 4.87, 11.74], [-7.04, 1.79, 11.74], [-7.04, 6.02, 12.27], [-0.0, 4.37, 13.57], [-7.05, 5.52, 14.1], [-0.01, 2.43, 14.09], [-0.01, 0.51, 14.65], [-7.07, 5.02, 15.93], [-8.44, 0.02, 16.53], [-7.09, 3.03, 16.4], [-7.05, 1.14, 16.93], [-3.01, 2.7, 29.32], [-7.15, 1.17, 28.61], [-0.61, 2.71, 28.01], [-4.77, 1.16, 28.01], [-2.38, 1.17, 27.07], [-5.42, 2.7, 26.15], [-7.9, 2.7, 25.78], [-2.51, 1.16, 24.6], [-4.35, 2.7, 23.88], [-0.13, 1.16, 23.88], [-6.2, 1.15, 23.12], [-0.78, 2.7, 21.97], [-3.27, 2.73, 21.61], [-6.4, 1.17, 20.65], [-8.09, 2.76, 19.74], [-3.97, 1.17, 19.8], [-1.54, 1.12, 19.02], [-5.57, 2.84, 18.42], [-3.01, 5.78, 29.32], [-7.15, 4.25, 28.61], [-0.61, 5.79, 28.01], [-4.77, 4.24, 28.01], [-2.38, 4.25, 27.07], [-5.42, 5.78, 26.15], [-7.9, 5.78, 25.78], [-2.51, 4.24, 24.6], [-4.35, 5.78, 23.88], [-0.13, 4.24, 23.88], [-6.2, 4.24, 23.18], [-0.77, 5.77, 21.95], [-3.25, 5.78, 21.62], [-6.36, 4.24, 20.74], [-8.13, 5.71, 19.63], [-3.92, 4.26, 19.75], [-1.58, 4.13, 18.8], [-5.68, 5.74, 18.65]], "largest_force_eV_per_A": 0.019}, "notes_on_the_results": {"warnings": ["The joined cell has rearranged, moving an atom of Ge in PtGe₂ by 1.2 Å, and another search could end elsewhere."]}, "run_times": ["structure search with the learned potential PET-MAD and D3 (96 atoms): 168 s on 16 vCPUs (AMD EPYC).", "r²SCAN+rVV10 relaxation of a slab in our DFT code, 3 runs (36 to 96 atoms): 81 to 223 s each on 16 vCPUs (Intel Xeon).", "r²SCAN+rVV10 single point of a slab in our DFT code, 3 runs (36 to 96 atoms): 41 to 188 s each on 16 vCPUs (Intel Xeon)."]}